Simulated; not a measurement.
{"material": "amorphous Zn₆₇In₃₃ oxide", "nominal_atomic_percent": {"In": 15.24, "O": 53.81, "Zn": 30.95}, "how_its_cells_were_made": "The learned potential PET-MAD-S 1.6 cooled 6 melts of about 102 atoms (starting temperature 2700 to 3300 K) at 59 to 73 K/ps, with its pressure corrected to DFT's, to 45% of their starting temperature, and then to 300 K in a few ps. VASP, in r²SCAN+rVV10 without spin, then relaxed each glass's atoms and volume at 0 K. Springs kept the hot anions from pairing. So fast a quench leaves more disorder than a real glass has, and the composition may really crystallise or unmix.", "cell": "Number 2 of 6. One cell's values scatter about the glass's.", "atoms_in_the_cell": {"In": 16, "O": 56, "Zn": 32}, "structure": {"method": "A learned potential's quench, last relaxed in r²SCAN+rVV10 by our DFT code.", "cubic_cell_side_angstrom": 10.84, "positions_angstrom": {"In": [[0.57, 2.37, 10.57], [9.02, 2.02, 8.04], [6.92, 2.22, 5.58], [8.82, 4.69, 10.7], [10.33, 9.34, 7.33], [6.89, 3.83, 2.53], [10.38, 1.1, 5.19], [7.57, 8.18, 5.38], [1.22, 7.81, 3.76], [2.75, 9.89, 9.29], [6.16, 4.61, 7.82], [3.32, 5.04, 9.5], [5.22, 7.93, 7.74], [0.96, 5.42, 1.23], [9.61, 2.38, 2.39], [5.12, 9.82, 0.45]], "O": [[1.6, 5.4, 8.18], [6.41, 1.81, 3.6], [9.9, 7.33, 8.08], [9.35, 10.67, 8.59], [7.89, 8.03, 10.72], [10.54, 3.75, 1.15], [0.86, 10.59, 6.19], [4.32, 0.51, 9.9], [2.15, 6.44, 10.71], [5.21, 4.87, 3.22], [5.92, 0.8, 6.85], [5.47, 8.04, 1.68], [9.89, 1.08, 0.58], [4.72, 5.66, 0.18], [3.08, 7.29, 2.93], [4.95, 2.61, 1.18], [4.35, 5.93, 7.83], [1.85, 1.31, 1.25], [6.68, 9.31, 3.9], [3.33, 1.62, 6.92], [7.34, 5.63, 9.27], [7.77, 2.9, 0.81], [9.98, 3.45, 9.28], [4.11, 10.49, 2.33], [5.63, 7.28, 5.76], [0.36, 2.59, 3.87], [3.59, 9.56, 4.93], [2.61, 4.64, 5.19], [5.47, 3.86, 5.88], [3.82, 9.48, 7.55], [7.88, 6.14, 4.68], [2.46, 4.37, 2.3], [0.18, 6.03, 3.19], [3.04, 9.12, 0.31], [8.53, 0.94, 6.19], [10.33, 6.19, 10.71], [7.88, 5.5, 1.61], [2.38, 3.37, 10.27], [10.49, 4.97, 6.0], [5.27, 8.28, 9.76], [1.27, 0.67, 9.34], [5.05, 3.38, 9.07], [9.66, 8.47, 5.51], [1.55, 7.34, 5.77], [3.3, 1.83, 4.02], [9.29, 0.52, 3.38], [8.46, 3.41, 3.9], [7.89, 3.59, 7.0], [6.98, 10.57, 1.26], [1.11, 9.81, 3.23], [9.13, 8.2, 2.5], [1.27, 8.72, 8.39], [7.26, 8.73, 7.49], [7.29, 1.39, 9.24], [0.11, 9.32, 0.68], [0.05, 2.33, 6.95]], "Zn": [[0.75, 6.95, 9.24], [4.77, 1.6, 8.29], [6.28, 6.82, 10.8], [3.4, 1.86, 0.11], [3.66, 3.01, 5.57], [10.11, 9.92, 2.4], [6.19, 2.66, 10.46], [3.62, 7.3, 0.92], [8.16, 7.49, 8.88], [4.76, 1.39, 2.73], [3.38, 5.55, 3.67], [10.52, 10.47, 10.11], [8.03, 0.84, 0.13], [8.71, 4.56, 5.48], [5.9, 5.61, 4.89], [1.55, 1.22, 7.46], [2.66, 0.0, 3.86], [8.98, 6.3, 3.02], [7.33, 0.13, 3.22], [1.89, 10.18, 1.39], [9.67, 7.85, 0.57], [4.37, 10.81, 6.14], [2.68, 5.93, 6.65], [2.0, 2.53, 2.75], [4.72, 8.8, 3.43], [10.44, 6.82, 6.26], [0.74, 4.44, 4.48], [2.27, 9.03, 6.4], [4.23, 4.38, 1.47], [7.32, 8.56, 1.9], [7.33, 10.64, 7.87], [0.25, 4.15, 7.71]]}}, "density": {"method": "The volume that VASP's r²SCAN+rVV10 gave after the learned potential's quench.", "known_error": "It was 4% from the measured density (root mean square) in 45 oxide glasses and dense films.", "g_per_cm3": 6.29}, "thermal_conductivity": {"method": "Calculated by the harmonic theory of Allen and Feldman, in r²SCAN+rVV10 without spin, by our plane-wave PAW DFT code. That relaxed the cell's atoms again at its volume, to 0.003 eV/Å, and found its force constants by perturbation theory, at 500 eV and Γ. They were interpolated to 4×4×4 wavevectors, with the long-ranged forces of the Born charges. A mode's diffusivity sums its couplings to the others by the heat flux, and we gave that sum's delta function a Gaussian's standard deviation of 0.9 meV, which is four spacings of the lower half of the modes. The modes have Bose–Einstein statistics, and the structure is frozen at every temperature. Anharmonicity, the long free paths of sound waves, any electrons' heat and a film's interfaces are left out.", "known_error": "It usually reads low, and it failed its check on films. For about 55 bulk oxide glasses at room temperature, it gave a median 0.8 of the measured value, and 0.65 to 1.1 for eight in ten. About a quarter of those were measured as diffusivities, which we multiplied by our own heat capacities. For 19 oxide and nitride films the median was 0.8 too, but that range was 0.5 to 1.6, and it predicted the changes between one laboratory's films no better than assuming none. In–Zn and In–Ga–Zn oxides read 0.45 to 0.75, and no oxide of Hf or Zr could be checked. Other temperatures are nearly unchecked, and the cold values can be much lower still, as Si₃N₄'s was at 100 K.", "at_300_k_w_per_m_k": 0.836, "along_x_y_and_z_at_300_k_w_per_m_k": [0.864, 0.783, 0.86], "by_temperature_w_per_m_k": {"100 K": 0.494, "150 K": 0.636, "200 K": 0.73, "250 K": 0.793, "300 K": 0.836, "400 K": 0.886, "500 K": 0.912, "600 K": 0.927}}, "dielectric_response": {"method": "Perturbation theory in r²SCAN+rVV10 by our DFT code, on a shifted 2×2×2 mesh, with the ions' part from the harmonic modes at Γ. One soft mode can dominate that part in a cell.", "known_error": "These weren't themselves checked against measurements. In 356 oxide cells both constants were a median 2% above those of a method in VASP, whose static constant erred by about 25% against measured oxides. That one was 1.6 to 1.8 times too high for five of nine films with much La or Zr, and only 0.4 to 0.6 of the four highest measured constants, those of Nb₂O₅, SrTa₂O₆, LaLuO₃ and a bismuth borate.", "electronic_dielectric_constant": 4.63, "static_dielectric_constant": 14.5, "mean_born_charges_e": {"In": 3.2, "O": -2.14, "Zn": 2.14}}, "run_times": ["r²SCAN+rVV10 relaxation, perturbation theory with a field and Allen–Feldman sums in our DFT code (104 atoms): 826 s on 16 vCPUs (AMD EPYC)."]}